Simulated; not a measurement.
{"formula": "Sc7P3", "space_group": "P6_3mc", "property": "phonon-limited electrical resistivity", "method": {"name": "An attempt at harmonic phonons and their coupling to the electrons by linear response in r²SCAN, without spin–orbit coupling, and then at the Boltzmann equation, whose result our own script scales to the converged plasma energy", "program": "dft", "known_error": "In our tests it gave 0.35 to 1.6 times the measured resistivities of 37 compounds, and typically 0.85 times."}, "notes": ["The DFT code relaxed the crystal again in r²SCAN, where its volume is the same. Linear response gave its harmonic phonons and their coupling to the electrons, on a mesh that stands for a supercell 11 Å wide. The electrons' smearing of 0.4 eV, with which the phonons were calculated, can hide a weak charge-density wave. For the sums over the Fermi surface, the phonons and their coupling were interpolated onto a much denser mesh.", "Spin fluctuations are left out, and if they are strong here they would add to the resistivity."], "caution": "Some of these results are doubtful; see the notes after them.", "values": {"resistivity_300K_microohm_cm": null}, "structure": {"cell": {"a": 8.97, "c": 5.675}, "sites": [["Sc", "2b", "1/3", "2/3", 0], ["Sc", "6c", 0.1237, 0.8763, 0.1715], ["Sc", "6c", 0.4651, 0.5349, 0.4356], ["P", "6c", 0.1915, 0.8085, 0.728]], "relaxed_in": "r²SCAN", "starting_structure": "a calculated one from the Materials Project"}, "ground_state": {"method": "r²SCAN", "program": "dft", "energy_above_hull_meV_per_atom": 9, "magnetic_order": "ferromagnetic", "kind_of_order_is_decided_in_this_method": false}, "notes_on_the_results": {"notes": ["No value is given. The ground state has moments, which a run in PBEsol didn't keep, and this calculation is of the crystal without them.", "The run's numbers follow all the same. They may be far off.", "By the Boltzmann equation, phonons give a perfect crystal 184 μΩ cm at 300 K, as the inverse of its mean conductivity. It is 223 in the plane of a and b, and 137 along c.", "Carriers, in r²SCAN: a plasma energy of 1.80 eV, 0.89 states per eV per atom at the Fermi level, and a root mean square speed of 0.17 × 10⁶ m/s. The plasma energy is a root mean square over directions. It is 1.63 in the plane of a and b, and 2.09 along c. The density of states is averaged over much less than 0.1 eV, and a mean over that range differs from it.", "Scattering: λ = 0.46, and λ_tr = 0.48 with each collision counted by how much it turns the current. Half of λ_tr comes from phonons under 16.8 meV. The lifetime, by Drude's formula, is 8.24 fs.", "In μΩ cm, the resistivity is 1207 λ_tr over the square of the plasma energy in eV, times 0.95 for how fully 300 K excites the phonons, and times 1.07 for the rest: the current favours the states that scatter least, and the bands change within kT of the Fermi level. With only the temperature and the phonons' excitation changed, as in Ziman's formula, it rises by 0.366% per K at 300 K, and falls to 28.1 μΩ cm at 77 K, where that formula errs high. Half of the resistivity at 77 K comes from phonons under 13.4 meV.", "The mean free path, weighted by the current, is 1.70 nm. That is so short that a real crystal's resistivity would begin to saturate, below this value. A square wire 8 nm wide along c, the best of three directions at right angles, would have 152 μΩ cm, if its walls scatter every electron diffusely. Wires in other directions may differ: in our two tests on cubic metals, they gave up to 7% more in NiAl, and about twice as much in ReO₃.", "By Drude's formula, the resistivity is scaled from the plasma energy on the Fermi surface's mesh to the converged one. The mean free path isn't scaled, and its change with the mesh isn't given. With an eighth of the points on the mesh for the Fermi surface, the resistivity comes out within 1%, and the wire's differs by under 1%. The full mesh's density of states is within 3% of the converged one. The phonons' own mesh wasn't refined.", "The remaining notes are on the crystal's structure and ground state.", "The magnetic order is undecided, since a rougher run with opposed spins, which are slight within the atomic spheres, ended near or below parallel spins and wasn't followed up. DFT often gives a metal weak moments that the real one lacks, so this one's may not be real."]}, "run_times": {"this_property": ["r²SCAN single point (20 atoms, 36 k-points): 18 s on 4 vCPUs (AMD EPYC).", "r²SCAN single point (20 atoms, 324 k-points): 18 s on 16 vCPUs (AMD EPYC).", "r²SCAN relaxation (20 atoms, 175 k-points, 6 steps): 26 s on 16 vCPUs (AMD EPYC).", "r²SCAN DFPT electron–phonon coupling with its ground state, Boltzmann resistivity and Eliashberg equations (20 atoms, 6×6×6 k-mesh, 2×2×2 q-mesh, 16×16×16 fine k- and q-mesh): 27 min on 60 vCPUs (Intel Xeon).", "Together these used 28 vCPU-hours."]}}